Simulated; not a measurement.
{"what": "The passage of one K atom through monolayer GaSe with one Se vacancy in the upper face.", "series": ["Metals through monolayer GaSe with one Se vacancy in the upper face (the metal changes)", "K through openings in monolayer GaSe (the opening changes)", "K through sheets with one chalcogen vacancy in the upper face (the sheet changes)"], "method": "Plane-wave PAW DFT in our DFT code, with a smooth cutoff about 450 eV, Gaussian smearing of 0.01 eV, a dipole correction and a search for lower electronic states at each minimum and top. Structures, and every value that names no other method, are from r²SCAN+rVV10 on Γ alone, at its own lattice constant. The values of HSE06+rVV10, rev-vdW-DF2, RPBE are single points at those structures, and not their own minima or saddles. HSE06's rVV10 has our DFT code's own fitted damping. RPBE has no dispersion. Each value under energies includes the change that r²SCAN+rVV10 gave on a Γ-centred 3×3 k-mesh. The periodic cell is neutral, with one guest, and the sheet free-standing, with no substrate, metal film or field. Energies are static, with no zero-point or thermal terms, and with collinear spin and no spin–orbit coupling.", "search": "The learned potential PET-MAD-S 1.6 proposed the structures: it dropped the atom on up to ten spots of each face (or of one, where they're alike) and put it at 16 random places in the sheet, all within 2.8 Å of the defect's middle, and relaxed 10 ways through, of which 3 had their minima relaxed in DFT. The minima and tops given here were then relaxed in r²SCAN+rVV10, with every atom free and the cell fixed, the tops by a climbing elastic band. The atom was also dropped into the widest channel in r²SCAN+rVV10 itself. The path is the lowest over all those hops, which may be joined through copies by symmetry. Hops that looked far lower than the highest weren't climbed. No path was tried on which the atom stays behind in place of one of the sheet's, so a lower route may exist. The landings and the path were chosen on the coarser k-mesh. In choosing the deepest minimum, three more within 0.15 eV of the lowest were also compared on the finer one.", "lab_check": "The barriers are unchecked, as we found no measured one for a metal's passage through a known opening. Against related measurements, mostly on supported sheets or bulk crystals, r²SCAN+rVV10 missed two of our marks. Taking a top under the free atom's energy plus 0.3 eV as passable, it gave 4 of 5 reported outcomes (3 of them inferred with DFT's help), but not the only one that was blocked, Au at bilayer silica. For K on graphene it gave a binding 46% (0.46 eV) stronger, and a height just over 7% lower, than those on graphite, against marks of 25% and 7%. It met our marks on 6 bond lengths in graphene's holes (1.2% off on average; 4 are EXAFS fits of N-doped carbon powders) and on adatoms' sites and magnetism (5 of 6 right, but not Co's site).", "known_errors": "The search can miss a lower path or minimum. A second one, with other random starts and twice the effort, moved 5 of 58 random cases' barriers by over 0.1 eV: one down by 0.4 eV (53%), and four up by 8 to 14%. Another learned potential led DFT to a barrier over 0.1 eV lower in 2 of 27 (by 4 to 5%), and to such a deeper minimum in 1 of 28 (by 7% of its binding). Cells about twice as large moved 10 barriers by 0.05 eV on average (1.5% of their mean, but 45% of the smallest), and their binding energies by up to 7%, though the cases that depend most on the k-mesh weren't among them. In 4 cases VASP, on the same structures, differed by up to 0.02 eV in the barrier (at most 8%) and up to 0.13 eV in the binding energy (29% of that one).", "definitions": "A minimum counts if the guest has pulled none of the sheet's atoms from its place and lies within 3.6 Å of the defect's axis, or else only where no other was found. A landing is the lowest such one that an atom dropped from that side relaxed into, which can lie within the sheet, or at which the proposed paths stopped at over 2.9 Å from the middle on that side, if the way from there has the same top. A barrier is the path's top over that landing, so it leaves out the energy to get away again afterwards. The binding energy is the free atom's and the empty sheet's, less that of the deepest minimum that counts, which needn't lie on the path. A height is over the sheet's middle plane, as that lies about the atom. The solid metal is bcc K. An atom is out of its place if it has lost over half of its bonds or, except at a landing, if the guest has taken its site. Such exchanges weren't searched for, and can lie much deeper.", "doubts": ["Some of these results are doubtful; see the notes after them."], "empty_sheet": {"cell": "Ga32Se31", "unstrained_lattice_constant_A": 3.751, "faces_are_alike": false, "widest_straight_channel_radius_to_the_nuclei_A": 2.03, "cell_moment_muB": {"r²SCAN+rVV10": 0.0, "HSE06+rVV10": 0.0, "rev-vdW-DF2": 0.0, "RPBE": 0.0}, "highest_filled_and_lowest_empty_level_from_the_upper_vacuum_eV": {"r²SCAN+rVV10": [-5.81, -3.96], "HSE06+rVV10": [-6.02, -3.8]}, "about": "This is the lowest form that was found from starts near the plain cut. One whose atoms have hopped to other sites could be lower.", "largest_move_as_the_opening_relaxed_A": 0.32}, "free_atom_moment_muB": {"r²SCAN+rVV10": 1.0, "HSE06+rVV10": 1.0, "rev-vdW-DF2": 1.0, "RPBE": 1.0}, "energies": {"barrier_from_above_eV": {"r²SCAN+rVV10": 3.72, "HSE06+rVV10": 3.52, "rev-vdW-DF2": 3.12, "RPBE": 3.15}, "barrier_from_below_eV": {"r²SCAN+rVV10": 3.72, "HSE06+rVV10": 3.53, "rev-vdW-DF2": 3.16, "RPBE": 3.16}, "binding_energy_eV": {"r²SCAN+rVV10": 2.3, "HSE06+rVV10": 2.18, "rev-vdW-DF2": 1.98, "RPBE": 1.66}, "top_over_the_free_atom_eV": {"r²SCAN+rVV10": 1.42, "HSE06+rVV10": 1.34, "rev-vdW-DF2": 1.14, "RPBE": 1.48}, "deepest_minimum_over_the_solid_metal_eV": {"r²SCAN+rVV10": -1.38}, "top_over_the_solid_metal_eV": {"r²SCAN+rVV10": 2.34}, "deepest_minimum_over_an_adatom_on_the_perfect_sheet_eV": {"r²SCAN+rVV10": -1.19, "HSE06+rVV10": -1.15, "rev-vdW-DF2": -0.72, "RPBE": -0.86}, "top_over_an_adatom_on_the_perfect_sheet_eV": {"r²SCAN+rVV10": 2.53, "HSE06+rVV10": 2.36, "rev-vdW-DF2": 2.4, "RPBE": 2.28}}, "agreement": {"barrier_from_above": "The 4 functionals span 0.60 eV (16% of r²SCAN+rVV10's value), and agree on the sign.", "binding_energy": "The 4 functionals span 0.64 eV (28% of r²SCAN+rVV10's value), and agree on the sign.", "top_over_the_free_atom": "The 4 functionals span 0.34 eV (24% of r²SCAN+rVV10's value), and agree on the sign."}, "rates": {"about": "log₁₀ of the passages a second of an atom at the upper landing, by Arrhenius's law with an assumed, and not calculated, attempt frequency of 10¹³ per second. It leaves out getting away on the far side, and the atom's leaving by easier ways.", "at_100_C": {"r²SCAN+rVV10": -37.2, "HSE06+rVV10": -34.5, "rev-vdW-DF2": -29.1, "RPBE": -29.5, "spread_in_decades": 8.1}, "at_400_C": {"r²SCAN+rVV10": -14.9, "HSE06+rVV10": -13.4, "rev-vdW-DF2": -10.4, "RPBE": -10.6, "spread_in_decades": 4.5}}, "landing_from_above": {"height_A": 4.26, "nearest_neighbours_A": {"Se": [3.35, 3.38], "Ga": [3.54, 3.55]}, "guest_hirshfeld_moment_muB": 0.01, "guest_bader_charge_e": 0.88, "largest_move_of_a_sheet_atom_A": 0.43, "cell_moment_muB": {"r²SCAN+rVV10": 1.0, "HSE06+rVV10": 1.0, "rev-vdW-DF2": 1.0, "RPBE": 1.0}, "highest_filled_and_lowest_empty_level_from_the_upper_vacuum_eV": {"r²SCAN+rVV10": [-3.99, -3.42], "HSE06+rVV10": [-4.15, -3.34]}}, "landing_from_below": {"height_A": -4.81, "nearest_neighbours_A": {"Se": [3.24, 3.25, 3.25]}, "guest_hirshfeld_moment_muB": 0.0, "guest_bader_charge_e": 0.89, "largest_move_of_a_sheet_atom_A": 0.54, "cell_moment_muB": {"r²SCAN+rVV10": 1.0, "HSE06+rVV10": 1.0, "rev-vdW-DF2": 1.0, "RPBE": 1.0}, "highest_filled_and_lowest_empty_level_from_the_upper_vacuum_eV": {"r²SCAN+rVV10": [-4.92, -4.37], "HSE06+rVV10": [-5.08, -4.28]}}, "top_of_the_path": {"height_A": -2.61, "nearest_neighbours_A": {"Se": [2.85, 2.85, 2.85]}, "guest_hirshfeld_moment_muB": 0.03, "guest_bader_charge_e": 0.78, "sheet_bonds_opened": ["Ga–Se from 2.46 to 7.18 Å", "Ga–Ga from 2.46 to 7.61 Å", "Ga–Se from 2.46 to 7.00 Å"], "largest_move_of_a_sheet_atom_A": 5.84, "cell_moment_muB": {"r²SCAN+rVV10": 1.0, "HSE06+rVV10": 1.0, "rev-vdW-DF2": 1.0, "RPBE": 1.0}, "highest_filled_and_lowest_empty_level_from_the_upper_vacuum_eV": {"r²SCAN+rVV10": [-5.44, -4.78], "HSE06+rVV10": [-5.6, -4.7]}, "energy_of_bending_the_sheet_alone_eV": 4.54}, "path": {"about": "From above to below, in r²SCAN+rVV10, without the finer mesh. Energies count from the landing from above, and the images' include the smearing's entropy.", "steps": [{"minimum_eV": 0.0, "height_A": 4.26, "nearest_neighbours_A": {"Se": [3.35, 3.38], "Ga": [3.54, 3.55]}}, {"hop": "not climbed, as it looked far lower than the highest"}, {"minimum_eV": 1.52, "height_A": 3.78, "nearest_neighbours_A": {"Se": [3.28, 3.35], "Ga": [3.47, 3.52]}}, {"hop": "climbed", "top_eV": 2.68, "images_height_A": [3.78, 3.24, 2.05, 1.43, 0.96, 0.11, 0.0, -0.03, -0.21], "images_eV": [1.52, 1.67, 2.05, 2.18, 2.68, 1.9, 1.93, 1.91, 1.69], "images_cell_moment_muB": [1.0, 1.0, 1.0, 1.0, 1.0, 1.0, 1.0, 1.0, 1.0]}, {"minimum_eV": 1.69, "height_A": -0.21, "nearest_neighbours_A": {"Se": [3.2, 3.2, 3.27, 3.39, 3.39], "Ga": [3.32]}}, {"hop": "climbed", "top_eV": 3.33, "images_height_A": [-0.21, -0.21, -0.18, -0.21, -1.33, -2.61, -3.9, -4.51, -4.51], "images_eV": [1.69, 2.05, 2.14, 2.06, 2.81, 3.33, 2.44, 1.85, 1.66], "images_cell_moment_muB": [1.0, 1.0, 1.0, 1.0, 1.0, 1.0, 1.0, 1.0, 1.0], "its_dips_relaxed": [{"minimum_eV": 2.06, "height_A": -0.21, "nearest_neighbours_A": {"Se": [3.13, 3.17, 3.18, 3.4, 3.41], "Ga": [3.33]}}]}, {"minimum_eV": 1.66, "height_A": -4.51, "nearest_neighbours_A": {"Se": [3.11, 3.14, 3.28]}}, {"hop": "climbed", "top_eV": 1.94, "images_height_A": [-4.51, -4.46, -4.74, -4.87, -4.6, -4.77, -4.84, -4.78, -4.76], "images_eV": [1.66, 1.94, 1.51, 1.37, 1.46, 1.59, 0.1, 0.06, -0.01], "images_cell_moment_muB": [1.0, 1.0, 1.0, 1.0, 1.0, 1.0, 1.0, 1.0, 1.0], "its_dips_relaxed": [{"minimum_eV": 1.26, "height_A": -4.74, "nearest_neighbours_A": {"Se": [3.22, 3.23, 3.23]}}]}, {"minimum_eV": -0.01, "height_A": -4.76, "nearest_neighbours_A": {"Se": [3.21, 3.21, 3.24]}}, {"hop": "not climbed, as it looked far lower than the highest"}, {"minimum_eV": -0.02, "height_A": -4.81, "nearest_neighbours_A": {"Se": [3.24, 3.25, 3.25]}}], "crosses_this_far_from_the_axis_A": 1.9, "higher_paths_tops_eV": [3.42, 3.74]}, "structures": {"about": "Cartesian positions in Å, from r²SCAN+rVV10, of the guest and of 24 of the sheet's atoms about its way.", "cell": [[15.003, 0.0, 0.0], [-7.501, 12.993, 0.0], [0.0, 0.0, 19.0]], "empty": ["Ga -1.61 0.93 1.16", "Ga -1.81 1.04 -1.29", "Se 0.00 0.00 -2.59", "Se -1.82 3.13 2.33", "Se -1.87 3.25 -2.37", "Ga 1.85 -5.37 1.24", "Ga 0.00 -1.85 1.16", "Ga 0.00 -2.09 -1.29", "Se 1.80 -3.14 2.33", "Se 1.88 -3.25 -2.37", "Ga 1.61 0.93 1.16", "Ga 1.81 1.04 -1.29", "Se 3.62 0.01 2.33", "Se 3.75 -0.01 -2.37", "Se 1.82 3.13 2.33", "Se 1.87 3.25 -2.37", "Ga 3.75 -2.16 1.22", "Ga 3.76 -2.17 -1.21", "Se -3.62 0.01 2.33", "Se -3.75 -0.01 -2.37", "Ga -3.75 -2.16 1.22", "Ga -3.76 -2.17 -1.21", "Se -1.80 -3.14 2.33", "Se -1.88 -3.25 -2.37"], "landing_from_above": ["K -0.78 -0.48 4.13", "Ga -1.52 1.18 1.08", "Ga -1.84 1.09 -1.36", "Se -0.04 -0.02 -2.62", "Se -1.88 3.27 2.38", "Se -1.87 3.30 -2.42", "Ga 1.87 -5.42 1.22", "Ga 0.26 -1.91 1.06", "Ga 0.02 -2.15 -1.37", "Se 1.89 -3.25 2.37", "Se 1.93 -3.28 -2.43", "Ga 1.23 0.71 1.18", "Ga 1.73 1.00 -1.21", "Se 3.55 -0.01 2.33", "Se 3.71 -0.01 -2.31", "Se 1.77 3.08 2.34", "Se 1.85 3.22 -2.30", "Ga 3.78 -2.17 1.25", "Ga 3.75 -2.19 -1.19", "Se -3.53 0.07 2.25", "Se -3.79 0.01 -2.42", "Ga -3.67 -2.12 1.16", "Ga -3.74 -2.16 -1.26", "Se -1.70 -3.09 2.24", "Se -1.89 -3.29 -2.42"], "landing_from_below": ["K 0.00 -2.31 -4.74", "Ga -1.77 0.76 1.19", "Ga -1.89 1.07 -1.27", "Se 0.00 0.06 -2.53", "Se -1.83 3.04 2.28", "Se -1.89 3.26 -2.42", "Ga 1.85 -5.31 1.29", "Ga 0.00 -1.33 1.29", "Ga 0.00 -1.99 -1.07", "Se 1.79 -3.08 2.32", "Se 1.86 -3.21 -2.24", "Ga 1.77 0.77 1.17", "Ga 1.90 1.08 -1.28", "Se 3.79 -0.01 2.38", "Se 3.79 -0.03 -2.44", "Se 1.83 3.05 2.28", "Se 1.90 3.27 -2.43", "Ga 3.77 -2.18 1.26", "Ga 3.82 -2.13 -1.17", "Se -3.79 -0.01 2.39", "Se -3.78 -0.02 -2.43", "Ga -3.77 -2.18 1.27", "Ga -3.82 -2.13 -1.17", "Se -1.80 -3.09 2.33", "Se -1.86 -3.21 -2.24"], "top_of_the_path": ["K 0.01 -1.99 -2.66", "Ga -1.67 1.05 1.06", "Ga -1.80 1.14 -1.42", "Se -0.08 0.83 -3.04", "Se -1.88 3.17 2.40", "Se -2.00 3.41 -2.27", "Ga 1.76 -5.31 1.28", "Ga -0.09 -1.75 1.23", "Ga 4.30 -4.73 -4.23", "Se 1.72 -3.14 2.42", "Se 2.37 -3.59 -2.70", "Ga 1.51 1.06 1.06", "Ga 1.64 1.16 -1.41", "Se 3.47 0.06 2.27", "Se 3.66 0.01 -2.32", "Se 1.74 3.17 2.38", "Se 1.87 3.42 -2.26", "Ga 3.60 -2.15 1.24", "Ga 3.68 -2.18 -1.20", "Se -3.62 0.05 2.27", "Se -3.81 0.02 -2.32", "Ga -3.79 -2.15 1.21", "Ga -3.80 -2.21 -1.22", "Se -1.89 -3.14 2.36", "Se -2.40 -3.51 -2.62"]}, "notes_on_the_results": {"doubts": ["The finer k-mesh moved r²SCAN+rVV10's barrier from 3.33 to 3.72 eV, so it probably depends on the cell's size too."]}, "run_times": ["relaxation with r²SCAN+rVV10 in our DFT code (4 atoms): 10 s on 8 vCPUs (AMD EPYC).", "starting structures, relaxed by the learned potential PET-MAD-S 1.6 (63 atoms): 33 s on 4 vCPUs (AMD EPYC).", "r²SCAN+rVV10 relaxations in our DFT code, with searches for lower electronic states, 29 runs (63 to 64 atoms): 45 to 1,036 s each on 16 vCPUs (AMD EPYC, Intel Xeon, Intel Xeon 6975P-C).", "a search for resting places and paths, by the learned potential PET-MAD-S 1.6 (64 atoms): 754 s on 8 vCPUs (Intel Xeon).", "r²SCAN+rVV10 climbing elastic band in our DFT code, with a search for lower electronic states at its top, 5 runs (64 atoms): 1,698 to 2,626 s each on 16 vCPUs (AMD EPYC, Intel Xeon).", "single points in our DFT code, with searches for lower electronic states, by r²SCAN+rVV10, rev-vdW-DF2, RPBE, 8 runs (1 to 64 atoms): 61 to 2,890 s each on 16 vCPUs (AMD EPYC, AMD EPYC 9755, Intel Xeon, Intel Xeon 6975P-C, Intel Xeon Platinum 8488C).", "HSE06+rVV10 single point in our DFT code, started from r²SCAN+rVV10's, with searches for lower electronic states, 3 runs (64 atoms): 27 to 38 s each on one H100.", "single points in our DFT code, with searches for lower electronic states, by r²SCAN+rVV10 (63 atoms): 123 s on 16 vCPUs (AMD EPYC).", "HSE06+rVV10 single point in our DFT code, started from r²SCAN+rVV10's, with searches for lower electronic states, 2 runs (1 to 63 atoms): 13 to 31 s each on one H200.", "r²SCAN+rVV10 relaxation of the solid metal in our DFT code (1 atoms): 17 s on 8 vCPUs (AMD EPYC)."]}